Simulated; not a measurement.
{"material": "amorphous SiO₂ on GaAs", "family": "amorphous insulators on silicon, germanium and other cubic channels", "design": {"channel": "GaAs", "host": "Si", "guest": null, "share": 0.3, "nitrogen": 0}, "what": "one periodic stack of amorphous SiO₂ and GaAs(001), with two interfaces", "formula": "Ga48As40O110Si49", "method": "A stack is periodic, with two abrupt interfaces on GaAs(001), and has no native oxide, interlayer, hydrogen or fixed charge. Both of the channel's faces end in Ga. The insulator has just enough extra anions to take the electrons of the faces' cut bonds. The insulator was melted and quenched between the faces by the learned potential PET-MAD, with every mass set to 25 u, under restraints that keep the channel whole, its back bonds free of anions, the anions apart and the film unpolarised. Then r²SCAN relaxed it for up to about eight steps at one k-point, with the channel's inner planes held, and lined up the two sides by the potentials at their atoms. The insulator's edges are medians over 6 cells of the glass alone, which PET-MAD quenched and r²SCAN relaxed. They are from PBE0 with 1/ε∞ of exact exchange, in one snapshot of PET-MAD's zero-point and 300 K vibrations. The channel's edges are HSE06's at r²SCAN's lattice, with the valence edge raised as spin–orbit coupling raises r²SCAN's. The code is our DFT code, but for the channel's lattice and spin–orbit shift and the glass's ε∞, which are VASP's.", "check_against_measurements": {"summary": "This method failed its check, against internal photoemission from one group on 12 channels and photoemission from seven groups on silicon. Between channels, a change in the insulator's conduction edge over the channel's valence edge was 0.68 eV off (root mean square), where 0.5 was allowed and predicting no change gives 0.70. A change of insulator was 0.69 eV off for electrons, against 0.64, and 0.87 for holes, against 0.92. Without silica, both were about twice as far off as predicting no change. Against internal photoemission, the conduction edges of insulators other than silica lay 0.5 eV too low on silicon, on average, and 0.5 eV too high on germanium. Barriers for holes were 0.7 eV too high on average, and Al₂O₃'s and HfO₂'s on silicon 0.9 to 2.3 eV too high. Nine of the alloy channels weren't compared, SiGe among them. The channel's gap, which the barrier for electrons subtracts, is unchecked, as are the density, the permittivity and the bonds.", "properties": {}}, "caveats": ["The potential feels no long-range field, and it sets where the ions near the interface end up, and so the interface's dipole. Melting eight pairs again in r²SCAN moved their mean barriers by up to 0.7 eV, and the standard errors leave that out.", "A stack has a gap if r²SCAN gives it over 0.3 eV at its one k-point. The others are averaged in, and the mean is unsound if they are the majority.", "By our own rule, a cell is partly crystallised if its cations' strongest Bragg peak is over half a perfect crystal's. Glassy ones have 0.15 to 0.4 of it, and some lie between.", "The hybrid's gaps of these glasses can miss those of real films by about 2 eV either way. Silica's is 9.9 eV against a measured 8.9 (Afanas'ev and Stesmans, 2000)."], "this_stack": {"electron_barrier_ev": 3.101, "hole_barrier_ev": 5.498, "r2scan_gap_at_one_k_point_ev": 1.425}, "mean_of_all_stacks": {"electron_barrier_ev": 3.263, "hole_barrier_ev": 5.335, "percent_with_a_gap": 100.0}, "partly_crystallised": false, "strongest_bragg_peak_of_the_cations": 0.193, "mean_atom_of_the_channel_faces": {"bonds_to_insulator_anions": 1.875, "bonds_to_insulator_cations": 0.0, "bonds_along_the_face": 0.0, "share_with_under_four_bonds": 0.188}, "largest_force_left_ev_angstrom": 0.069, "quench_ps": 13.8, "structure_from_learned_potential": {"lattice_angstrom": [[11.336, 0.0, 0.0], [0.0, 11.336, 0.0], [0.0, 0.0, 33.66]], "sites_fractional": [["Ga", 0.0391, 0.0349, 0.4233], ["Ga", 0.2648, 0.2719, 0.4077], ["Ga", 0.0179, 0.5075, 0.4274], ["Ga", 0.238, 0.7852, 0.414], ["Ga", 0.4539, 0.9621, 0.4285], ["Ga", 0.7329, 0.2512, 0.4241], ["Ga", 0.4859, 0.5201, 0.4185], ["Ga", 0.7047, 0.7495, 0.4337], ["As", 0.1121, 0.3821, 0.3761], ["As", 0.4019, 0.1426, 0.3775], ["As", 0.0984, 0.8884, 0.3732], ["As", 0.3655, 0.6415, 0.3757], ["As", 0.6227, 0.3871, 0.3825], ["As", 0.8774, 0.135, 0.3859], ["As", 0.619, 0.8833, 0.384], ["As", 0.8685, 0.6318, 0.3911], ["Ga", 0.998, 0.2483, 0.3354], ["Ga", 0.2719, 0.9932, 0.3465], ["Ga", 0.9854, 0.7447, 0.3385], ["Ga", 0.2494, 0.5025, 0.3363], ["Ga", 0.5081, 0.261, 0.3343], ["Ga", 0.7516, 0.9997, 0.3405], ["Ga", 0.5043, 0.758, 0.3368], ["Ga", 0.7576, 0.5081, 0.3403], ["As", 0.125, 0.125, 0.2947], ["As", 0.375, 0.375, 0.2947], ["As", 0.125, 0.625, 0.2947], ["As", 0.375, 0.875, 0.2947], ["As", 0.625, 0.125, 0.2947], ["As", 0.875, 0.375, 0.2947], ["As", 0.625, 0.625, 0.2947], ["As", 0.875, 0.875, 0.2947], ["Ga", 0.0, 0.0, 0.2526], ["Ga", 0.25, 0.25, 0.2526], ["Ga", 0.0, 0.5, 0.2526], ["Ga", 0.25, 0.75, 0.2526], ["Ga", 0.5, 0.0, 0.2526], ["Ga", 0.75, 0.25, 0.2526], ["Ga", 0.5, 0.5, 0.2526], ["Ga", 0.75, 0.75, 0.2526], ["As", 0.125, 0.375, 0.2105], ["As", 0.375, 0.125, 0.2105], ["As", 0.125, 0.875, 0.2105], ["As", 0.375, 0.625, 0.2105], ["As", 0.625, 0.375, 0.2105], ["As", 0.875, 0.125, 0.2105], ["As", 0.625, 0.875, 0.2105], ["As", 0.875, 0.625, 0.2105], ["Ga", 0.0, 0.25, 0.1684], ["Ga", 0.25, 0.0, 0.1684], ["Ga", 0.0, 0.75, 0.1684], ["Ga", 0.25, 0.5, 0.1684], ["Ga", 0.5, 0.25, 0.1684], ["Ga", 0.75, 0.0, 0.1684], ["Ga", 0.5, 0.75, 0.1684], ["Ga", 0.75, 0.5, 0.1684], ["As", 0.125, 0.125, 0.1263], ["As", 0.375, 0.375, 0.1263], ["As", 0.125, 0.625, 0.1263], ["As", 0.375, 0.875, 0.1263], ["As", 0.625, 0.125, 0.1263], ["As", 0.875, 0.375, 0.1263], ["As", 0.625, 0.625, 0.1263], ["As", 0.875, 0.875, 0.1263], ["Ga", 0.0003, 0.9964, 0.0858], ["Ga", 0.2569, 0.2506, 0.0866], ["Ga", 0.0053, 0.4926, 0.0867], ["Ga", 0.2559, 0.744, 0.0831], ["Ga", 0.4997, 0.001, 0.0854], ["Ga", 0.7536, 0.2475, 0.0823], ["Ga", 0.5091, 0.4928, 0.085], ["Ga", 0.7522, 0.744, 0.0845], ["As", 0.1358, 0.3756, 0.0475], ["As", 0.3795, 0.129, 0.0439], ["As", 0.1194, 0.8674, 0.0452], ["As", 0.3904, 0.6133, 0.043], ["As", 0.6403, 0.3857, 0.0377], ["As", 0.8868, 0.1226, 0.0404], ["As", 0.6175, 0.8683, 0.0438], ["As", 0.8781, 0.6083, 0.0448], ["Ga", 0.0588, 0.222, 0.005], ["Ga", 0.235, 0.0079, 0.008], ["Ga", 0.989, 0.7453, 0.0054], ["Ga", 0.2504, 0.5032, 0.0026], ["Ga", 0.5256, 0.2355, 0.0059], ["Ga", 0.7805, 0.9594, 0.0119], ["Ga", 0.5268, 0.7166, 0.9998], ["Ga", 0.7762, 0.505, 0.9896], ["O", 0.308, 0.887, 0.9108], ["O", 0.1912, 0.2391, 0.732], ["Si", 0.6842, 0.1936, 0.9245], ["O", 0.9051, 0.9709, 0.5984], ["O", 0.5663, 0.2104, 0.702], ["Si", 0.511, 0.66, 0.6805], ["O", 0.2367, 0.4627, 0.5053], ["O", 0.3516, 0.3818, 0.6403], ["O", 0.4929, 0.9825, 0.937], ["Si", 0.1084, 0.2619, 0.8678], ["O", 0.7077, 0.722, 0.8471], ["Si", 0.2306, 0.8222, 0.8778], ["Si", 0.4289, 0.5265, 0.8672], ["O", 0.1286, 0.6847, 0.8131], ["Si", 0.8633, 0.1079, 0.75], ["Si", 0.7995, 0.8744, 0.6019], ["O", 0.7484, 0.8092, 0.7577], ["Si", 0.2239, 0.038, 0.832], ["Si", 0.1209, 0.6435, 0.9385], ["O", 0.5248, 0.7229, 0.8042], ["Si", 0.7063, 0.4845, 0.6455], ["O", 0.3389, 0.9028, 0.9893], ["Si", 0.9622, 0.353, 0.5116], ["O", 0.0112, 0.9492, 0.4683], ["Si", 0.9965, 0.6342, 0.8164], ["O", 0.5234, 0.4322, 0.8509], ["O", 0.1738, 0.1337, 0.8635], ["O", 0.7619, 0.0412, 0.5137], ["O", 0.1938, 0.7594, 0.6013], ["Si", 0.6959, 0.9411, 0.7652], ["O", 0.8886, 0.042, 0.7079], ["O", 0.3775, 0.608, 0.4728], ["O", 0.7645, 0.2086, 0.7508], ["Si", 0.4459, 0.7246, 0.7645], ["O", 0.0161, 0.4975, 0.8249], ["O", 0.8544, 0.7535, 0.621], ["O", 0.0699, 0.2877, 0.822], ["O", 0.4043, 0.8603, 0.7596], ["O", 0.6909, 0.2348, 0.4754], ["O", 0.4608, 0.4143, 0.7082], ["O", 0.1779, 0.0686, 0.7885], ["O", 0.4027, 0.0704, 0.4651], ["Si", 0.126, 0.3581, 0.7162], ["O", 0.2071, 0.528, 0.6068], ["O", 0.1327, 0.5139, 0.919], ["O", 0.8109, 0.0125, 0.7817], ["O", 0.346, 0.4142, 0.4369], ["Si", 0.2668, 0.6527, 0.816], ["O", 0.9806, 0.8528, 0.7382], ["O", 0.1382, 0.1045, 0.9826], ["O", 0.3669, 0.0188, 0.8211], ["O", 0.7206, 0.8284, 0.4809], ["Si", 0.8038, 0.3443, 0.5799], ["O", 0.3235, 0.6543, 0.772], ["O", 0.7028, 0.4249, 0.6016], ["O", 0.866, 0.3827, 0.7848], ["O", 0.5062, 0.0177, 0.6642], ["O", 0.8627, 0.7005, 0.6999], ["Si", 0.8949, 0.6644, 0.6552], ["O", 0.6063, 0.1813, 0.9648], ["O", 0.636, 0.3861, 0.7548], ["Si", 0.0026, 0.9537, 0.705], ["O", 0.522, 0.7954, 0.6691], ["O", 0.1792, 0.1414, 0.439], ["O", 0.0003, 0.3259, 0.9712], ["Si", 0.9113, 0.3191, 0.9348], ["O", 0.297, 0.3443, 0.5667], ["Si", 0.4692, 0.8547, 0.5513], ["Si", 0.6013, 0.9508, 0.9079], ["O", 0.8391, 0.5365, 0.6489], ["O", 0.162, 0.5745, 0.4413], ["Si", 0.012, 0.2691, 0.6395], ["O", 0.4428, 0.0738, 0.7446], ["O", 0.7958, 0.6735, 0.9169], ["O", 0.3718, 0.4917, 0.9093], ["O", 0.6946, 0.3006, 0.8242], ["O", 0.274, 0.3857, 0.9661], ["O", 0.1451, 0.7366, 0.9027], ["Si", 0.0249, 0.9974, 0.6225], ["O", 0.5192, 0.6633, 0.7288], ["O", 0.6669, 0.0738, 0.8983], ["O", 0.6503, 0.9953, 0.7231], ["O", 0.2242, 0.4494, 0.6993], ["O", 0.7395, 0.2375, 0.5559], ["Si", 0.4799, 0.706, 0.4806], ["O", 0.8272, 0.4363, 0.9439], ["O", 0.4691, 0.7556, 0.9521], ["Si", 0.5574, 0.9029, 0.6401], ["O", 0.7488, 0.499, 0.8651], ["O", 0.9049, 0.2238, 0.5022], ["Si", 0.656, 0.3885, 0.8599], ["Si", 0.8759, 0.7565, 0.744], ["O", 0.2854, 0.2317, 0.5006], ["O", 0.9948, 0.6747, 0.9576], ["O", 0.0404, 0.6424, 0.6496], ["Si", 0.7404, 0.3212, 0.7792], ["O", 0.8218, 0.2049, 0.9372], ["Si", 0.4447, 0.9812, 0.7818], ["Si", 0.2722, 0.1084, 0.4765], ["O", 0.9893, 0.2913, 0.8943], ["O", 0.8484, 0.8301, 0.9838], ["O", 0.9207, 0.6632, 0.7767], ["O", 0.6827, 0.6603, 0.9807], ["Si", 0.2481, 0.4278, 0.9207], ["O", 0.0217, 0.9055, 0.6604], ["O", 0.0219, 0.3242, 0.6844], ["O", 0.2183, 0.3303, 0.8879], ["Si", 0.2728, 0.5153, 0.4629], ["O", 0.6985, 0.9189, 0.6328], ["Si", 0.7564, 0.7572, 0.9522], ["Si", 0.5871, 0.3472, 0.7112], ["Si", 0.1259, 0.8973, 0.4904], ["Si", 0.6989, 0.914, 0.5179], ["O", 0.3819, 0.599, 0.6704], ["Si", 0.1458, 0.6439, 0.6195], ["O", 0.5597, 0.9422, 0.5286], ["O", 0.7506, 0.8497, 0.5582], ["O", 0.2024, 0.8037, 0.4663], ["O", 0.5558, 0.8722, 0.871], ["O", 0.3175, 0.5334, 0.8364], ["O", 0.9239, 0.6727, 0.8554], ["O", 0.0703, 0.4199, 0.7546], ["Si", 0.7702, 0.1823, 0.5116], ["O", 0.5007, 0.8643, 0.5983], ["O", 0.584, 0.9591, 0.795], ["O", 0.5861, 0.6342, 0.4547], ["O", 0.6113, 0.588, 0.6558], ["O", 0.0246, 0.1278, 0.6409], ["O", 0.968, 0.4339, 0.473], ["Si", 0.0042, 0.3875, 0.7957], ["O", 0.1023, 0.8398, 0.535], ["O", 0.1663, 0.9192, 0.8505], ["O", 0.3302, 0.9132, 0.3976], ["O", 0.1204, 0.0245, 0.7167], ["O", 0.9888, 0.1647, 0.7622], ["Si", 0.3553, 0.46, 0.6806], ["Si", 0.5678, 0.7446, 0.849], ["O", 0.6848, 0.387, 0.6791], ["Si", 0.3984, 0.8785, 0.9472], ["O", 0.4579, 0.8286, 0.4604], ["O", 0.6481, 0.31, 0.9], ["O", 0.8924, 0.3013, 0.616], ["O", 0.2026, 0.0145, 0.5035], ["O", 0.8828, 0.4148, 0.5472], ["Si", 0.2473, 0.3868, 0.6081], ["Si", 0.1958, 0.873, 0.5692], ["O", 0.0865, 0.3183, 0.5329], ["O", 0.1302, 0.3173, 0.6187], ["O", 0.6911, 0.8733, 0.936], ["O", 0.3152, 0.7537, 0.8464], ["Si", 0.1234, 0.126, 0.7501], ["O", 0.5053, 0.6448, 0.876], ["O", 0.2081, 0.6417, 0.9772], ["Si", 0.2253, 0.3349, 0.5251], ["Si", 0.7942, 0.635, 0.8706], ["Si", 0.5383, 0.0734, 0.7077], ["O", 0.1445, 0.9781, 0.597], ["O", 0.3288, 0.8851, 0.5539], ["O", 0.4871, 0.726, 0.5293]]}, "structure_after_r2scan": {"lattice_angstrom": [[11.336, 0.0, 0.0], [0.0, 11.336, 0.0], [0.0, 0.0, 33.66]], "sites_fractional": [["Ga", 0.0256, 0.0237, 0.4193], ["Ga", 0.2581, 0.2688, 0.4076], ["Ga", 0.0119, 0.5063, 0.4237], ["Ga", 0.2349, 0.7811, 0.4101], ["Ga", 0.4474, 0.9551, 0.4256], ["Ga", 0.7231, 0.2429, 0.4207], ["Ga", 0.4827, 0.5105, 0.4153], ["Ga", 0.6936, 0.7382, 0.4311], ["As", 0.1093, 0.3793, 0.3748], ["As", 0.3986, 0.1424, 0.3784], ["As", 0.0955, 0.8858, 0.3699], ["As", 0.3649, 0.6373, 0.3745], ["As", 0.622, 0.3847, 0.3801], ["As", 0.8705, 0.1315, 0.3835], ["As", 0.6174, 0.8802, 0.3828], ["As", 0.8622, 0.6296, 0.3896], ["Ga", 0.9947, 0.2448, 0.3346], ["Ga", 0.27, 0.993, 0.3454], ["Ga", 0.9819, 0.7403, 0.3375], ["Ga", 0.2483, 0.4999, 0.3358], ["Ga", 0.506, 0.2587, 0.3342], ["Ga", 0.7492, 0.9963, 0.3394], ["Ga", 0.5024, 0.7565, 0.3364], ["Ga", 0.7568, 0.5069, 0.339], ["As", 0.125, 0.125, 0.2947], ["As", 0.375, 0.375, 0.2947], ["As", 0.125, 0.625, 0.2947], ["As", 0.375, 0.875, 0.2947], ["As", 0.625, 0.125, 0.2947], ["As", 0.875, 0.375, 0.2947], ["As", 0.625, 0.625, 0.2947], ["As", 0.875, 0.875, 0.2947], ["Ga", 0.0, 0.0, 0.2526], ["Ga", 0.25, 0.25, 0.2526], ["Ga", 0.0, 0.5, 0.2526], ["Ga", 0.25, 0.75, 0.2526], ["Ga", 0.5, 0.0, 0.2526], ["Ga", 0.75, 0.25, 0.2526], ["Ga", 0.5, 0.5, 0.2526], ["Ga", 0.75, 0.75, 0.2526], ["As", 0.125, 0.375, 0.2105], ["As", 0.375, 0.125, 0.2105], ["As", 0.125, 0.875, 0.2105], ["As", 0.375, 0.625, 0.2105], ["As", 0.625, 0.375, 0.2105], ["As", 0.875, 0.125, 0.2105], ["As", 0.625, 0.875, 0.2105], ["As", 0.875, 0.625, 0.2105], ["Ga", 0.0, 0.25, 0.1684], ["Ga", 0.25, 0.0, 0.1684], ["Ga", 0.0, 0.75, 0.1684], ["Ga", 0.25, 0.5, 0.1684], ["Ga", 0.5, 0.25, 0.1684], ["Ga", 0.75, 0.0, 0.1684], ["Ga", 0.5, 0.75, 0.1684], ["Ga", 0.75, 0.5, 0.1684], ["As", 0.125, 0.125, 0.1263], ["As", 0.375, 0.375, 0.1263], ["As", 0.125, 0.625, 0.1263], ["As", 0.375, 0.875, 0.1263], ["As", 0.625, 0.125, 0.1263], ["As", 0.875, 0.375, 0.1263], ["As", 0.625, 0.625, 0.1263], ["As", 0.875, 0.875, 0.1263], ["Ga", 0.0009, 0.9952, 0.0852], ["Ga", 0.2561, 0.2508, 0.0854], ["Ga", 0.0046, 0.493, 0.0855], ["Ga", 0.2554, 0.7437, 0.0826], ["Ga", 0.5001, 0.0005, 0.0846], ["Ga", 0.7541, 0.2461, 0.0818], ["Ga", 0.5088, 0.4927, 0.0842], ["Ga", 0.7525, 0.7431, 0.0837], ["As", 0.1331, 0.374, 0.0449], ["As", 0.3774, 0.1256, 0.042], ["As", 0.1183, 0.8658, 0.0435], ["As", 0.3889, 0.6123, 0.0414], ["As", 0.6388, 0.3814, 0.036], ["As", 0.8874, 0.1206, 0.0388], ["As", 0.6164, 0.8654, 0.0415], ["As", 0.8761, 0.6072, 0.0422], ["Ga", 0.0563, 0.2196, 0.0017], ["Ga", 0.2317, 0.0075, 0.0054], ["Ga", 0.988, 0.744, 0.0025], ["Ga", 0.2532, 0.4981, 1.0], ["Ga", 0.5204, 0.2349, 0.0029], ["Ga", 0.7819, 0.9555, 0.0102], ["Ga", 0.5244, 0.7146, 0.997], ["Ga", 0.7705, 0.5004, 0.9874], ["O", 0.317, 0.8824, 0.903], ["O", 0.1843, 0.2293, 0.7259], ["Si", 0.6763, 0.19, 0.9203], ["O", 0.8948, 0.9672, 0.5937], ["O", 0.5584, 0.1999, 0.6971], ["Si", 0.5035, 0.6511, 0.6757], ["O", 0.2137, 0.4554, 0.4992], ["O", 0.3416, 0.3805, 0.6318], ["O", 0.4929, 0.9749, 0.9347], ["Si", 0.0962, 0.2552, 0.864], ["O", 0.7021, 0.7163, 0.8464], ["Si", 0.2327, 0.8165, 0.8726], ["Si", 0.426, 0.5167, 0.8633], ["O", 0.1247, 0.67, 0.8066], ["Si", 0.8569, 0.0995, 0.7443], ["Si", 0.7898, 0.8705, 0.5981], ["O", 0.7419, 0.8001, 0.7501], ["Si", 0.2168, 0.0311, 0.8273], ["Si", 0.1286, 0.6397, 0.9353], ["O", 0.5272, 0.7137, 0.8002], ["Si", 0.6959, 0.4751, 0.6386], ["O", 0.3228, 0.8984, 0.9823], ["Si", 0.949, 0.3423, 0.5051], ["O", 0.9943, 0.9334, 0.4632], ["Si", 0.9901, 0.6288, 0.8119], ["O", 0.5262, 0.4325, 0.8442], ["O", 0.1621, 0.1275, 0.8573], ["O", 0.7567, 0.0289, 0.5074], ["O", 0.1902, 0.7569, 0.596], ["Si", 0.6893, 0.9313, 0.7594], ["O", 0.8826, 0.0359, 0.7016], ["O", 0.357, 0.6145, 0.4751], ["O", 0.7577, 0.1997, 0.7452], ["Si", 0.4447, 0.7135, 0.7613], ["O", 0.9993, 0.4911, 0.8201], ["O", 0.8428, 0.7502, 0.6178], ["O", 0.0611, 0.2833, 0.8174], ["O", 0.3997, 0.8483, 0.756], ["O", 0.6715, 0.2184, 0.4705], ["O", 0.4535, 0.4026, 0.7], ["O", 0.1729, 0.0587, 0.783], ["O", 0.3809, 0.0485, 0.4639], ["Si", 0.1194, 0.3497, 0.7113], ["O", 0.1995, 0.5258, 0.5959], ["O", 0.1359, 0.5107, 0.9146], ["O", 0.8053, 0.0021, 0.775], ["O", 0.3425, 0.4213, 0.4346], ["Si", 0.2632, 0.642, 0.8115], ["O", 0.9731, 0.8436, 0.7307], ["O", 0.1372, 0.1039, 0.9786], ["O", 0.3602, 0.0123, 0.8162], ["O", 0.7135, 0.8126, 0.4785], ["Si", 0.7931, 0.3337, 0.5743], ["O", 0.3244, 0.6394, 0.768], ["O", 0.6915, 0.417, 0.5944], ["O", 0.8643, 0.3772, 0.7738], ["O", 0.4928, 0.0092, 0.6602], ["O", 0.8606, 0.6825, 0.695], ["Si", 0.8866, 0.6546, 0.6493], ["O", 0.5898, 0.1894, 0.9582], ["O", 0.6325, 0.3801, 0.7468], ["Si", 0.9964, 0.9472, 0.6989], ["O", 0.5151, 0.785, 0.6626], ["O", 0.1658, 0.1248, 0.4329], ["O", 0.0025, 0.3169, 0.9646], ["Si", 0.9035, 0.3114, 0.9316], ["O", 0.281, 0.331, 0.5594], ["Si", 0.4605, 0.8533, 0.5466], ["Si", 0.5976, 0.9442, 0.9042], ["O", 0.8282, 0.5289, 0.6409], ["O", 0.1541, 0.5795, 0.4369], ["Si", 0.0021, 0.266, 0.6344], ["O", 0.4338, 0.0622, 0.74], ["O", 0.8022, 0.6662, 0.9148], ["O", 0.3729, 0.4685, 0.9041], ["O", 0.6958, 0.3025, 0.8172], ["O", 0.2715, 0.3786, 0.9633], ["O", 0.1517, 0.7295, 0.8981], ["Si", 0.0171, 0.9941, 0.6165], ["O", 0.5149, 0.656, 0.7238], ["O", 0.6602, 0.0689, 0.8943], ["O", 0.6424, 0.9854, 0.7174], ["O", 0.2163, 0.4383, 0.6921], ["O", 0.731, 0.2247, 0.5505], ["Si", 0.4712, 0.6987, 0.4783], ["O", 0.8206, 0.4284, 0.9417], ["O", 0.4647, 0.7499, 0.949], ["Si", 0.5462, 0.8974, 0.6355], ["O", 0.7516, 0.4955, 0.8605], ["O", 0.8876, 0.2171, 0.4934], ["Si", 0.6579, 0.3865, 0.8543], ["Si", 0.8703, 0.7467, 0.7381], ["O", 0.2709, 0.2309, 0.4896], ["O", 0.0044, 0.6752, 0.9547], ["O", 0.0307, 0.634, 0.6403], ["Si", 0.7371, 0.3171, 0.7719], ["O", 0.8129, 0.1981, 0.9347], ["Si", 0.4382, 0.971, 0.7777], ["Si", 0.2527, 0.0974, 0.4721], ["O", 0.9741, 0.2835, 0.8887], ["O", 0.8459, 0.8268, 0.9801], ["O", 0.9157, 0.6584, 0.7719], ["O", 0.6788, 0.6558, 0.9766], ["Si", 0.2446, 0.4168, 0.9179], ["O", 0.0165, 0.9017, 0.654], ["O", 0.0133, 0.3177, 0.6798], ["O", 0.2054, 0.3195, 0.8857], ["Si", 0.2628, 0.5191, 0.4601], ["O", 0.6865, 0.9163, 0.6278], ["Si", 0.755, 0.752, 0.949], ["Si", 0.5801, 0.3372, 0.7043], ["Si", 0.1116, 0.8935, 0.4865], ["Si", 0.6915, 0.9035, 0.5139], ["O", 0.3741, 0.5916, 0.6653], ["Si", 0.1388, 0.6394, 0.6116], ["O", 0.5533, 0.9384, 0.5238], ["O", 0.7416, 0.8419, 0.5546], ["O", 0.2029, 0.8161, 0.4618], ["O", 0.5493, 0.8689, 0.8663], ["O", 0.3123, 0.5248, 0.8333], ["O", 0.9203, 0.6736, 0.8505], ["O", 0.0722, 0.414, 0.7506], ["Si", 0.7571, 0.1701, 0.5059], ["O", 0.4857, 0.8674, 0.5937], ["O", 0.5787, 0.9507, 0.7894], ["O", 0.5725, 0.6194, 0.4524], ["O", 0.6013, 0.5776, 0.6502], ["O", 0.0203, 0.1253, 0.6342], ["O", 0.9583, 0.4266, 0.4675], ["Si", 0.9978, 0.3824, 0.7904], ["O", 0.0933, 0.8281, 0.53], ["O", 0.1622, 0.9113, 0.8457], ["O", 0.335, 0.9011, 0.3915], ["O", 0.1147, 0.016, 0.711], ["O", 0.9829, 0.1552, 0.7564], ["Si", 0.3471, 0.4519, 0.6737], ["Si", 0.5621, 0.7383, 0.8464], ["O", 0.6753, 0.3735, 0.6708], ["Si", 0.3946, 0.8729, 0.9431], ["O", 0.4621, 0.8183, 0.4553], ["O", 0.6498, 0.3031, 0.8925], ["O", 0.8808, 0.2938, 0.611], ["O", 0.174, 0.0179, 0.5018], ["O", 0.8716, 0.4027, 0.5412], ["Si", 0.2354, 0.3837, 0.6003], ["Si", 0.1879, 0.8684, 0.5631], ["O", 0.0721, 0.3002, 0.5257], ["O", 0.115, 0.3225, 0.6126], ["O", 0.69, 0.863, 0.9294], ["O", 0.3113, 0.7491, 0.839], ["Si", 0.1178, 0.1166, 0.7449], ["O", 0.4939, 0.64, 0.8724], ["O", 0.2209, 0.6351, 0.972], ["Si", 0.2093, 0.3259, 0.5178], ["Si", 0.7943, 0.6316, 0.8684], ["Si", 0.5289, 0.0636, 0.7034], ["O", 0.1343, 0.9747, 0.5898], ["O", 0.3194, 0.8828, 0.5462], ["O", 0.484, 0.7232, 0.5266]]}, "definitions": "The barrier for holes is the channel's valence edge less the insulator's, and that for electrons is the insulator's conduction edge less the channel's. By our own rule, the glass's valence edge passes over one filled level for every 20 anions, which in oxides usually puts it 0.2 to 0.7 eV under the highest, and with nitrogen can put it further. Its conduction edge passes over up to as many empty levels that are spread over fewer than ten atoms.", "run_times": ["r²SCAN and HSE06 on the channel's crystal in our DFT code (8 atoms): 46 s on 16 vCPUs (Intel Xeon).", "melt, quench and vibrations of the glass with PET-MAD, 6 runs (117 atoms): 2,438 to 2,602 s each on 4 vCPUs (AMD EPYC).", "r²SCAN relaxation of the glass in our DFT code, 6 runs (117 atoms): 114 to 294 s each on 16 vCPUs (AMD EPYC, Intel Xeon).", "levels of the glass in our DFT code, once with HSE06 and twice with dielectric-dependent PBE0, 6 runs (117 atoms): 205 to 374 s each on 16 vCPUs (AMD EPYC, Intel Xeon).", "melt and quench of the insulator on the channel with PET-MAD, 10 runs (247 atoms): 552 to 1,464 s each on 16 vCPUs (AMD EPYC, Intel Xeon).", "r²SCAN relaxation of the stack in our DFT code, 10 runs (247 atoms): 171 to 508 s each on 16 vCPUs (AMD EPYC, Intel Xeon)."]}